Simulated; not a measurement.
{"fragment": "BH3", "formula": "BH3", "covered_by": "hfac*, 3 in the cell, or 1.6 a nm²", "abbreviations": {"hfac": "hexafluoroacetylacetonate, C5HO2F6"}, "face": "Ir(211)", "about": "Part of a network of reactions for the thermal atomic layer deposition of Ir on itself. The slab was cut from the crystal at rev-vdW-DF2's lattice (a = 3.859 Å), and is 8.5 Å thick, with its lowest 50% of atoms held. It has (111) terraces three atoms wide, between (100) steps. In rev-vdW-DF2's tests of this slab with Cl, CO and an adatom, a finer k-mesh than the energies' moved an energy of adsorption by up to 0.008 eV (0.4%), a wider cell (where the site was the same) by 0.009 eV (0.5%), and more held layers by 0.02 eV (1.2%), where the percentages are of those energies' mean size.", "method": "Plane-wave PAW DFT in our DFT code. rev-vdW-DF2 made the structures and vibrations, from starts that learned potentials proposed, and r²SCAN+rVV10, optB88-vdW and RPBE are single points on those structures. optB88-vdW is close kin to rev-vdW-DF2, so their agreement shows little. RPBE has no dispersion, so it binds large fragments too weakly, to the slab and to each other. A star marks what is adsorbed. Energies are electronic, with no zero-point energy unless they say so. PET-MAD ran with D3 dispersion. The slab is Ir120, with its lowest 60 atoms held, in a cell of 1.82 nm² by 27.5 Å, with a dipole correction. Its k-mesh is 2×2 shifted for structures and 2×2 shifted for energies, which are extrapolated from a Gaussian smearing of 0.2 eV. Each energy had a search for lower electronic states. rev-vdW-DF2's also tested for a magnet, and the other methods have spin only where it found one. In a bond or a structure the slab's atoms are marked (s) and the layer's (l), and z is from the slab's highest atom under the layer alone. Atoms count as bonded within 1.22 times the sum of their covalent radii plus 0.1 Å, and hollows of different stacking aren't told apart. The layer's copies are spectators, and whatever the equation names is added to them. Every structure has that same count, which stay whole on the slab but are arranged anew, and its energy is taken against the layer alone, as its own search arranged it, which needn't be the lowest way. What is added can squeeze the spectators into the rest of a small cell, which can cost more than on a wide face at this coverage. Only a metal atom that is added, bare or in a complex, may bond to spectators, and not if one of its ligands is their like. Any other bond to one counts as another species, and so as another step. Whether such a layer would form, or last at a process's temperature, isn't tested here.", "the_layer_alone_in_rev-vdW-DF2": {"copies_by_their_bonds": {"C to 1 Ir (×2); O to 1 Ir (×2)": 2, "C to 1 Ir (×2); O to 1 Ir": 1}}, "known_errors": ["Against 9 binding energies of H, O and small molecules on Ru, Rh and Ir, derived from measurements, the mean absolute error was 0.33 eV (29% of the mean size) in rev-vdW-DF2, 0.49 (43%) in r²SCAN+rVV10, 0.33 (29%) in optB88-vdW and 0.29 (25%) in RPBE. In rev-vdW-DF2, all of them were too strong. RPBE's error is mostly that of NH₃ and two alkanes, which it binds too weakly or not at all. In rev-vdW-DF2, 7 differences between them of over 0.2 eV (0.61 on average) were 25% off, and 100% had the right sign. So rev-vdW-DF2 missed our pass mark (0.2 eV and 25%, with differences under 50% off and 85% right in sign). Trends between faces are barely tested. No measured case had a halogen, a precursor or a large ligand, or was on Mo or a compound.", "That check is of clean faces. Among spectators only two values were checked, water's binding among O on Ru and CO's barrier to burning among O on Rh (with 0.44 of a layer, against the measured 0.5), and the mean absolute error was 0.18 eV (20% of the mean size) in rev-vdW-DF2, 0.33 (37%) in r²SCAN+rVV10, 0.18 (21%) in optB88-vdW and 0.27 (30%) in RPBE. These are too few for a pass.", "A lower arrangement may exist. A fragment that is no step's reactant has seldom had such a start.", "Of 161 random states and tops on covered faces, a search twice as long from another seed found one lower by over 0.1 eV for 29 (18%), by 1.12 eV at most, and only a higher one for 25. It found one for 1 of the 2 that had none.", "In 14 random cases with no spin in the narrower cells, VASP's r²SCAN+rVV10 gave the saddles' heights over their two ends within 0.008 eV of this program's on average (1.0% of their mean size), and 0.04 eV at worst."], "search": "The learned potential PET-MAD relaxed 66 starts, and then 32 changes to the lowest. Some were set aside, as it broke up (26 starts); it bonded to a spectator (4 starts); a spectator broke up (1 start). Another learned potential relaxed the lowest again. DFT relaxed 5 of the proposed structures.", "outcome": "No minimum was found in which it and the layer both stay whole, with no bond between them that would count as another species. In rev-vdW-DF2 the lowest of the starts that broke gave BH* + 2 H*.", "run_times": ["a search for a fragment's layers with the learned potential PET-MAD (218 atoms): 7,757 s on 16 vCPUs (AMD EPYC).", "anneals by molecular dynamics, and relaxations with a learned potential, and not DFT (162 atoms): 133 s on one shared H100.", "relaxations with a learned potential, and not DFT, 2 runs (162 to 166 atoms): 2 s each on one shared H100.", "rev-vdW-DF2 relaxation of a slab in our DFT code, 9 runs (162 to 166 atoms): 438 to 4,085 s each on 16 vCPUs (AMD EPYC, Intel Xeon).", "rev-vdW-DF2 single point on a slab in our DFT code, with a search for lower electronic states, 3 runs (162 atoms): 148 to 1,115 s each on 16 vCPUs (AMD EPYC, Intel Xeon).", "a search for a fragment's poses with the learned potential PET-MAD (124 atoms): 240 s on 16 vCPUs (AMD EPYC).", "a search for a fragment's poses among spectators with the learned potential PET-MAD (166 atoms): 1,518 s on 16 vCPUs (Intel Xeon).", "r²SCAN+rVV10 single point on a slab in our DFT code, with a search for lower electronic states (162 atoms): 319 s on 16 vCPUs (AMD EPYC).", "optB88-vdW single point on a slab in our DFT code, with a search for lower electronic states (162 atoms): 113 s on 16 vCPUs (AMD EPYC).", "RPBE single point on a slab in our DFT code, with a search for lower electronic states (162 atoms): 130 s on 16 vCPUs (AMD EPYC)."]}